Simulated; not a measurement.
{"formula": "YPd2Ga4", "space_group": "Pnma", "property": "relaxed structure and formation energy", "method": {"name": "r²SCAN", "program": "dft", "known_error": "On alloys and other crystals with few anions or none in our tests, it missed measured formation enthalpies by 0.05 eV per atom and volumes by 1.5% on average. Its competing phases and elements may have used any of our builds. Put on one zero, their energies agreed within 0.13 meV per atom in nine of ten, but about one magnetic run in fifty ended in another state."}, "notes": ["A learned potential took the relaxation's first steps, and DFT finished it. No distortion of lower symmetry was looked for, except any that an order of spins or orbitals brings, so the crystal may be unstable against one.", "The hull is built from a list of measured and predicted phases of these elements, in the same method. Most of those were relaxed by a learned potential and then loosely by DFT, which in a few left the potential's cell as it was.", "In our tests the cohesive energies of 22 transition metals missed by 0.4 eV per atom on average, and a compound carries its elements' errors in proportion.", "The states at the Fermi level are averaged over about 0.1 eV.", "A label such as Pd1 counts that element's sites, in the structure's order.", "The formation energy is relative to hcp Y (ferromagnetic in r²SCAN, unlike the real metal; the moments lower that metal by about 40 meV per Y atom), fcc Pd (ferromagnetic in r²SCAN, unlike the real metal; the moments lower that metal by about 10 meV per Pd atom) and α-Ga.", "Our list of phases has no other structure of this formula, so none was compared."], "values": {"formation_energy_eV_per_atom": -0.706, "energy_above_hull_meV_per_atom": 11, "cohesive_energy_eV_per_atom": 4.09, "band_gap_eV": 0.0, "states_at_fermi_level_per_eV_per_atom": 0.33, "unenhanced_sommerfeld_coefficient_mJ_per_K2_per_mol_of_atoms": 0.79, "density_g_per_cm3": 7.97, "volume_Å3_per_atom": 17.29, "magnetic_order": "none", "dimensions_of_bonding": 3, "is_polar": false, "nearest_neighbours_Å": {"Pd–Ga": 2.52, "Y–Ga": 2.98}, "neighbours": {"Y": "11 Ga at 2.98 to 3.64 Å and 7 Pd at 3.22 to 3.59 Å", "Pd1": "7 Ga at 2.52 to 2.60 Å and 3 Y (2 at 3.28 and 1 at 3.42 Å)", "Pd2": "7 Ga at 2.54 to 2.72 Å and 3 Y (2 at 3.22 and 1 at 3.43 Å)", "Ga1": "4 Pd (1 at 2.52, 1 at 2.54 and 2 at 2.72 Å), 9 Ga at 2.78 to 3.37 Å and 2 Y at 3.32 and 3.64 Å", "Ga2": "3 Pd (1 at 2.55 and 2 at 2.56 Å), 4 Ga (1 at 2.64, 1 at 2.73 and 2 at 3.12 Å) and 3 Y (2 at 2.98 and 1 at 3.22 Å)", "Ga3": "4 Pd (1 at 2.58 and 3 at 2.60 Å), 5 Ga (1 at 2.64, 2 at 3.11 and 2 at 3.12 Å) and 3 Y (2 at 3.04 and 1 at 3.27 Å)", "Ga4": "3 Pd (2 at 2.55 and 1 at 2.66 Å), 6 Ga (2 at 2.73 to 2.78 and 4 at 3.22 to 3.29 Å) and 3 Y (2 at 3.00 and 1 at 3.23 Å)"}, "lowest_mixture_of_other_formulas": [{"formula": "Y6Pd5Ga17", "space_group": "C2/m", "share_of_atoms": 0.667, "formation_energy_eV_per_atom": -0.747, "structure_is_from": "the Materials Project"}, {"formula": "PdGa", "space_group": "P2_13", "share_of_atoms": 0.333, "formation_energy_eV_per_atom": -0.656, "structure_is_from": "the Materials Project"}], "energy_above_that_mixture_meV_per_atom": 11}, "structure": {"cell": {"a": 17.18, "b": 4.321, "c": 6.522}, "sites": [["Y", "4c", 0.1406, 0.25, 0.0069], ["Pd", "4c", 0.2158, 0.25, 0.5209], ["Pd", "4c", 0.4654, 0.25, 0.7444], ["Ga", "4c", 0.07, 0.25, 0.4802], ["Ga", "4c", 0.31, 0.25, 0.2192], ["Ga", "4c", 0.3162, 0.25, 0.8147], ["Ga", "4c", 0.4624, 0.25, 0.3373]], "relaxed_in": "r²SCAN", "before_relaxation": {"source": "a calculated one from the Alexandria database", "space_group": "Pnma", "cell": {"a": 17.632, "b": 4.334, "c": 6.506}, "sites": [["Y", "4c", 0.1402, 0.25, 0.0097], ["Pd", "4c", 0.2201, 0.25, 0.5288], ["Pd", "4c", 0.4668, 0.25, 0.7516], ["Ga", "4c", 0.0756, 0.25, 0.4849], ["Ga", "4c", 0.311, 0.25, 0.2247], ["Ga", "4c", 0.3197, 0.25, 0.8191], ["Ga", "4c", 0.4626, 0.25, 0.3388]]}}, "notes_on_the_results": {"notes": ["The relaxed crystal is itself among the listed phases, one from Alexandria.", "No lower state came from starting with parallel spins."]}, "run_times": {"relaxation_and_ground_state": ["The learned potential PET-MAD, first guess at the structure, which DFT may not use (28 atoms): 16 s on 4 vCPUs (AMD EPYC).", "r²SCAN single point (28 atoms, 24 k-points, spin-polarised): 58 s on 4 vCPUs (Intel Xeon).", "r²SCAN single point, 4 runs (28 atoms): from 19 s (70 k-points, light settings) to 36 s (70 k-points, spin-polarised, light settings) on 16 vCPUs (Intel Xeon), summing to 1.8 min.", "r²SCAN relaxation, 2 runs (28 atoms): 52 s (84 k-points, 6 steps) and 87 s (192 k-points, 5 steps) on 16 vCPUs (Intel Xeon).", "r²SCAN single point with band energies (28 atoms, 100 k-points, bands at 120 k-points): 59 s on 16 vCPUs (Intel Xeon).", "Together these used 87 vCPU-minutes."]}}